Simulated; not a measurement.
{"formula": "C16H14N4O4", "space_group": "P2_1/c", "property": "orbital make-up of the electronic states", "method": {"name": "r²SCAN+rVV10, with Löwdin's projections of the states", "program": "our DFT code", "known_error": "In our tests on 61 crystals, our DFT code and VASP agreed within 0.05 eV on a centre and 1 point on a share nine times in ten, but another choice of orbitals often changes a share by 10 to 60% of itself, and typically moves a centre by 0.1 eV, or by 0.3 for an early metal's d and 0.7 for a metal's p."}, "notes": ["Our DFT code projects the states on free atoms' orbitals, made orthogonal by Löwdin's method, and our own script averages over energy, so counts and shares are approximate.", "A shell's centre is the mean energy of the middle 80% of its filled states, over all its element's atoms, and its marks are the means around their 10% and 90% points. Its count includes its share of the bonds, so a formally empty shell has one too.", "What a shell has below the lowest energy that is counted, as in the 2s bands of N, O and F, is left out, so its count can be short.", "Energies are from the valence-band top, and states are counted down to −12 eV. A shell may have gaps between its marks, so its centre is a mean and needn't be a level. Weight in a distant band can pull a mark far out, and the centre too.", "The shares of the highest filled and the lowest empty state are means over any states that are degenerate with them. Those within 0.3 eV can differ, since a flatter band nearby can outweigh that state.", "The rest of the states lies in shells that aren't named, such as most elements' outer s, or in no orbital, as between the atoms.", "The remaining notes are on the crystal's structure and ground state.", "In a crystal of molecules, the gap in r²SCAN+rVV10 was typically 35 to 45% narrower than by G₀W₀ in our tests."], "structure": {"cell": {"a": 5.046, "b": 20.673, "c": 7.952, "beta": 118.86}, "sites": [["C", "4e", 0.0473, 0.2399, 0.4291], ["C", "4e", 0.068, 0.5201, 0.4538], ["C", "4e", 0.1252, 0.0044, 0.8102], ["C", "4e", 0.1472, 0.5845, 0.5081], ["C", "4e", 0.2108, 0.1872, 0.556], ["C", "4e", 0.2596, 0.5347, 0.2314], ["C", "4e", 0.2775, 0.6206, 0.4212], ["C", "4e", 0.3761, 0.1445, 0.4793], ["H", "4e", 0.0673, 0.0534, 0.7578], ["H", "4e", 0.0569, 0.158, 0.5845], ["H", "4e", 0.1113, 0.6075, 0.617], ["H", "4e", 0.3126, 0.5168, 0.1228], ["H", "4e", 0.3816, 0.2073, 0.6933], ["H", "4e", 0.3371, 0.6709, 0.459], ["H", "4e", 0.4688, 0.6381, 0.2036], ["O", "4e", 0.427, 0.1727, 0.3511], ["O", "4e", 0.4525, 0.0898, 0.5407], ["N", "4e", 0.0822, 0.7191, 0.6777], ["N", "4e", 0.3341, 0.5962, 0.2859]], "relaxed_in": "r²SCAN+rVV10", "starting_structure": "a measured one from the Crystallography Open Database"}, "values": {"filled_shells": {"C 2p": {"electrons_per_atom": 2.6, "centre_eV": -4.51, "lower_mark_eV": -8.8, "upper_mark_eV": -0.8}, "H 1s": {"electrons_per_atom": 0.6, "centre_eV": -5.36, "lower_mark_eV": -9.3, "upper_mark_eV": -2.3}, "O 2p": {"electrons_per_atom": 4.7, "centre_eV": -2.88, "lower_mark_eV": -7.3, "upper_mark_eV": -0.1}, "N 2p": {"electrons_per_atom": 3.6, "centre_eV": -3.02, "lower_mark_eV": -7.6, "upper_mark_eV": -0.7}}, "shares_within_0.3_eV_of_the_valence_band_top_percent": {"O 2p": 68, "C 2p": 23, "N 2p": 6, "the rest": 3}, "shares_within_0.3_eV_of_the_conduction_band_bottom_percent": {"C 2p": 71, "N 2p": 26, "the rest": 3}, "shares_of_the_highest_filled_state_percent": {"O 2p": 73, "C 2p": 20, "N 2p": 4, "the rest": 2}, "shares_of_the_lowest_empty_state_percent": {"C 2p": 68, "N 2p": 28, "the rest": 3}}, "ground_state": {"method": "r²SCAN+rVV10", "program": "our DFT code", "energy_above_hull_meV_per_atom": 240, "magnetic_order": "none"}, "notes_on_the_results": {"notes": ["The remaining notes are on the crystal's structure and ground state.", "Its volume ends 11% smaller and its cell's c ends 6% shorter than in the measured structure from which it began. The calculation leaves out thermal and zero-point expansion."]}, "run_times": {"this_property": ["Our DFT code, r²SCAN+rVV10 single point with density of states (76 atoms, 60 k-points, 264-point k-mesh for the density of states): 4.2 min on 16 vCPUs (Intel Xeon)."]}}